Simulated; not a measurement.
{"formula": "YZnPO", "space_group": "R-3m", "property": "vacancy", "of": {"defect": "P vacancy", "charge": 0}, "method": {"name": "r²SCAN supercell, relaxed in a fixed cell", "program": "dft", "known_error": "In 25 pure metals the vacancy's energy was 0.3 eV from the measured one on average and up to 1.1 eV off, and five vacancies other than O's in compounds with a gap were 0.2 to 1.1 eV too low; no alloy or metallic compound was checked, and of magnetic compounds only two oxides, whose O vacancies were 0.3 and 0.9 eV too high."}, "notes": ["It is in a supercell of 64 atoms that repeats every 10.3 Å.", "In the compound the chemical potential of P is at most its element's, and wherever it is lower, the vacancy costs less by as much.", "Only the neutral defect was calculated, though in a crystal with a gap a charged one may cost less.", "The remaining notes are on the crystal's structure and ground state.", "The gap in r²SCAN is typically 20 to 30% too narrow, by our tests."], "caution": "The crystal's structure or ground state is in some doubt; see the notes after the results.", "structure": {"cell": {"a": 3.875, "c": 30.299}, "sites": [["Y", "6c", 0, 0, 0.1203], ["Zn", "6c", 0, 0, 0.3037], ["P", "6c", 0, 0, 0.3877], ["O", "6c", 0, 0, 0.1945]], "relaxed_in": "r²SCAN", "starting_structure": "a calculated one from the Materials Project"}, "values": {"formation_energy_with_its_atom_put_in_its_element_eV": 3.23, "the_same_with_no_atom_moved_eV": 3.84, "element_as": "black P (space group Cmce; measured enthalpies usually start from red P or else from white P, which lies higher)", "change_of_net_moment_muB": null}, "ground_state": {"method": "r²SCAN", "program": "dft", "energy_above_hull_meV_per_atom": 0, "magnetic_order": "none"}, "notes_on_the_results": {"notes": ["Relaxing moves the nearest atoms: 4 Zn by 0.01 to 0.49 Å inwards. The distances that shorten by 0.4 Å or more, to under 3.6 Å, are 1 Zn–Zn from 3.87 to 2.98 Å, 1 Zn–Zn from 3.87 to 3.20 Å and 1 Zn–Zn from 3.87 to 3.40 Å.", "It has no moment in this cell, where both spins share an odd number of electrons equally, though a lone vacancy would have at least one unpaired. The crystal's gap in r²SCAN is 1.56 eV, and the vacancy leaves 1.0 electrons in it, about 1.2 eV above the valence band, and 1.0 empty states in it, about 1.2 eV above the valence band.", "A learned potential (PET-OMat) gave DFT its first guess, and found no other low minimum by pushing the atoms around this vacancy. From the undistorted crystal, DFT reached the same energy.", "The remaining notes are on the crystal's structure and ground state.", "Learned potentials relaxed some other structures of this formula and put them higher, and DFT didn't calculate them, so one may still be lower."]}, "run_times": {"this_property": ["The learned potential PET-OMat, relaxations of a supercell with a vacancy (63 atoms, 1 defect position): 33 s on 16 vCPUs (AMD EPYC).", "r²SCAN relaxation in a fixed cell, 3 runs (8 k-points): from 26 s (64 atoms, 5 steps) to 52 s (63 atoms, 8 steps) on 16 vCPUs (AMD EPYC), summing to 1.9 min.", "r²SCAN single point, 6 runs (63 atoms): from 17 s (8 k-points) to 62 s (8 k-points, spin-polarised) on 16 vCPUs (AMD EPYC), summing to 4.5 min.", "r²SCAN single point, 2 runs (8 atoms): 9 s (64 k-points) and 17 s (216 k-points) on 4 vCPUs (AMD EPYC).", "Together these used 1.9 vCPU-hours.", "Its runs, timed or not, include those on the perfect crystal, but not any shared ones behind its element's energy."]}}